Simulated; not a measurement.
{"formula": "CaWO4", "space_group": "I4_1/a", "property": "formation and cohesive energy", "units": {"formation energy": "eV per atom", "cohesive energy": "eV per atom"}, "notes": ["The measured volume is a single paper's, mostly at room temperature, and other papers' can differ from it by 1 or 2%.", "These energies are for 0 K, without zero-point motion, and without spin–orbit coupling unless their method names it.", "The starting structure is a measured one from the Crystallography Open Database, with 12 atoms in the primitive cell.", "The ground states with a U are in PBE+U (U = 6.2 eV on W).", "A method without structure_from relaxed the crystal itself. Its time sums all of its runs on this crystal, with any search of magnetic orders. A method with structure_from starts from that ground state, whose runs its time leaves out, and so does one with relaxed_again_from, which then relaxes the crystal by its own method. Runs on elements and free atoms, which many crystals share, are mostly left out too. Machines differ, so like runs' times can differ severalfold. K-points are counted before symmetry."], "calculated": {"learned potentials": [{"method": "PET-MAD (a learned potential that was trained on r²SCAN), at its own relaxed structure and not DFT's", "program": "UPET 0.3.1; MACE 0.3.16; ASE 3.30", "values": {"formation energy": -2.882}, "vCPU_hours": 1.1, "longest_run": "The learned potentials MACE-MPA-0, PET-MAD, PET-OMat and PET-OMATPES, relaxation in each (56 atoms): 1.7 min on 4 vCPUs (AMD EPYC)", "time_is_shared_with": ["PET-OMATPES"]}, {"method": "PET-OMATPES (a learned potential that was trained on r²SCAN), at its own relaxed structure and not DFT's", "program": "UPET 0.3.1; MACE 0.3.16; ASE 3.30", "values": {"formation energy": -2.82}, "vCPU_hours": 1.1, "longest_run": "The learned potentials MACE-MPA-0, PET-MAD, PET-OMat and PET-OMATPES, relaxation in each (56 atoms): 1.7 min on 4 vCPUs (AMD EPYC)", "time_is_shared_with": ["PET-MAD"]}], "the local density approximation": [{"method": "LDA", "program": "our DFT code", "notes": ["Its PAW files were made for PBE, and in tests two programs' LDA formation energies typically differed by 0.01 eV per atom, and by 0.02 in oxides."], "values": {"formation energy": -2.964}, "vCPU_hours": 0.054, "longest_run": "Our DFT code, LDA relaxation (12 atoms, 75 k-points, 6 steps): 15 s on 4 vCPUs (Intel Xeon)"}], "GGAs": [{"method": "BLYP", "program": "our DFT code", "values": {"formation energy": -2.841}, "vCPU_hours": 0.063, "longest_run": "Our DFT code, BLYP relaxation (12 atoms, 75 k-points, 9 steps): 25 s on 4 vCPUs (Intel Xeon)"}, {"method": "PBE", "program": "VASP 6.6.1", "values": {"formation energy": -2.657}}, {"method": "PBE", "program": "our DFT code", "values": {"formation energy": -2.659}, "vCPU_hours": 0.1, "longest_run": "Our DFT code, PBE relaxation (12 atoms, 75 k-points, 7 steps): 34 s on 4 vCPUs (Intel Xeon)"}, {"method": "PBEsol", "program": "our DFT code", "values": {"formation energy": -2.7}, "vCPU_hours": 0.062, "longest_run": "Our DFT code, PBEsol single point with band energies (12 atoms, 75 k-points, bands at 80 k-points): 19 s on 4 vCPUs (Intel Xeon)"}, {"method": "PBEsol", "program": "VASP 6.6.1", "values": {"formation energy": -2.702}}, {"method": "revPBE", "program": "our DFT code", "values": {"formation energy": -2.524}, "vCPU_hours": 0.088, "longest_run": "Our DFT code, revPBE relaxation (12 atoms, 75 k-points, 9 steps): 50 s on 4 vCPUs (Intel Xeon)"}, {"method": "RPBE", "program": "our DFT code", "values": {"formation energy": -2.523}, "vCPU_hours": 0.098, "longest_run": "Our DFT code, RPBE relaxation (12 atoms, 75 k-points, 8 steps): 43 s on 4 vCPUs (Intel Xeon)"}], "GGAs with dispersion forces": [{"method": "BEEF-vdW", "program": "VASP 6.6.1", "values": {"formation energy": -2.712}}, {"method": "optB86b-vdW", "program": "VASP 6.6.1", "values": {"formation energy": -2.83}}, {"method": "optB88-vdW", "program": "VASP 6.6.1", "values": {"formation energy": -2.935}}, {"method": "PBE+D3", "program": "our DFT code", "values": {"formation energy": -2.697}, "vCPU_hours": 0.1, "longest_run": "Our DFT code, PBE+D3 relaxation (12 atoms, 75 k-points, 7 steps): 36 s on 4 vCPUs (Intel Xeon)"}, {"method": "rev-vdW-DF2", "program": "VASP 6.6.1", "values": {"formation energy": -2.817}}, {"method": "revPBE+D3", "program": "our DFT code", "values": {"formation energy": -2.602}, "vCPU_hours": 0.038, "longest_run": "Our DFT code, revPBE+D3 relaxation (12 atoms, 75 k-points, 5 steps): 11 s on 4 vCPUs (Intel Xeon)"}, {"method": "rVV10", "program": "VASP 6.6.1", "values": {"formation energy": -2.869}}, {"method": "vdW-DF-cx", "program": "VASP 6.6.1", "values": {"formation energy": -2.753}}, {"method": "vdW-DF2", "program": "VASP 6.6.1", "values": {"formation energy": -3.05}}, {"method": "vdW-DF3-opt2", "program": "VASP 6.6.1", "values": {"formation energy": -2.85}}, {"method": "BEEF-vdW, with its ensemble's spread", "program": "VASP 6.6.1", "relaxed_again_from": "r²SCAN", "uncertainty_of_the_calculation": {"formation energy": 0.27}, "values": {"formation energy": -2.712}}], "meta-GGAs": [{"method": "LAK", "program": "VASP 6.6.1", "values": {"formation energy": -2.97}}, {"method": "MS2", "program": "VASP 6.6.1", "values": {"formation energy": -2.68}}, {"method": "revTPSS", "program": "VASP 6.6.1", "notes": ["In our tests this functional took one or more elements, which it isn't run on, to energies that seem too low by over 0.1 eV per atom. A compound could do the same."], "values": {"formation energy": -2.612}}, {"method": "r²SCAN", "program": "our DFT code", "values": {"formation energy": -2.876, "cohesive energy": 6.44}, "vCPU_hours": 0.042, "longest_run": "Our DFT code, r²SCAN single point (12 atoms, 75 k-points, spin-polarised): 11 s on 4 vCPUs (AMD EPYC 9R45)"}, {"method": "r²SCAN", "program": "VASP 6.6.1", "values": {"formation energy": -2.878, "cohesive energy": 6.43}}, {"method": "r²SCAN", "program": "ABINIT 10.8.3", "notes": ["With this program's PAW files, the formation energies of some oxides, nitrides and fluorides lay 0.04 to 0.07 eV per atom from another program's in tests."], "values": {"formation energy": -2.857}}, {"method": "r²SCAN+D3", "program": "our DFT code", "values": {"formation energy": -2.897}, "vCPU_hours": 0.086, "longest_run": "Our DFT code, r²SCAN+D3 relaxation (12 atoms, 75 k-points, 5 steps): 40 s on 4 vCPUs (Intel Xeon)"}, {"method": "r²SCAN+D4", "program": "our DFT code", "values": {"formation energy": -2.907}, "vCPU_hours": 0.13, "longest_run": "Our DFT code, r²SCAN+D4 relaxation (12 atoms, 75 k-points, 15 steps): 55 s on 4 vCPUs (Intel Xeon)"}, {"method": "r²SCAN+rVV10", "program": "our DFT code", "values": {"formation energy": -2.913, "cohesive energy": 6.58}, "vCPU_hours": 0.21, "longest_run": "Our DFT code, r²SCAN+rVV10 relaxation (12 atoms, 75 k-points, 5 steps): 87 s on 4 vCPUs (Intel Xeon)"}, {"method": "SCAN", "program": "VASP 6.6.1", "values": {"formation energy": -2.879}}, {"method": "r²SCAN+rVV10, corrected for spin–orbit coupling", "program": "our DFT code", "structure_from": "r²SCAN+rVV10", "spin_orbit_shift_from": {"formation energy": "r²SCAN+rVV10+SOC in our DFT code", "cohesive energy": "r²SCAN+rVV10+SOC in our DFT code"}, "values": {"formation energy": -2.904, "cohesive energy": 6.51}, "vCPU_hours": 0.11, "longest_run": "Our DFT code, r²SCAN+rVV10+SOC single point with band energies (12 atoms, 36 k-points, bands at 10 k-points): 24 s on 16 vCPUs (Intel Xeon)"}, {"method": "r²SCAN, corrected for spin–orbit coupling", "program": "our DFT code", "structure_from": "r²SCAN", "spin_orbit_shift_from": {"formation energy": "r²SCAN+SOC in our DFT code", "cohesive energy": "r²SCAN+SOC in our DFT code"}, "values": {"formation energy": -2.867, "cohesive energy": 6.37}, "vCPU_hours": 0.04, "longest_run": "Our DFT code, r²SCAN+SOC single point with band energies (12 atoms, 36 k-points, bands at 10 k-points): 9 s on 16 vCPUs (Intel Xeon)"}], "functionals with a Hubbard U": [{"method": "PBE+U", "program": "our DFT code", "is_fitted_to_such_measurements": true, "notes": ["The reference energies of O₂, F₂, Cl₂ and each metal with a U, and most values of U, were fitted to measured formation enthalpies, which may have included this crystal's."], "values": {"formation energy": -2.764}, "vCPU_hours": 0.082, "longest_run": "Our DFT code, PBE+U single point with band energies (12 atoms, 245 k-points, bands at 80 k-points): 31 s on 4 vCPUs (Intel Xeon)"}], "hybrid functionals": [{"method": "B3LYP", "program": "our DFT code", "values": {"formation energy": -2.89}, "vCPU_hours": 0.42, "longest_run": "Our DFT code, B3LYP single point with band energies (12 atoms, 32 k-points, bands at 1 k-point): 44 s on 16 vCPUs (Intel Xeon)"}, {"method": "HSE06", "program": "our DFT code", "values": {"formation energy": -2.666}, "vCPU_hours": 0.74, "H100_GPU_hours": 0.0011, "longest_run": "Our DFT code, HSE06 relaxation (12 atoms, 3×3×3 k-mesh, 5 steps): 2.2 min on 16 vCPUs (Intel Xeon)"}, {"method": "HSE06", "program": "VASP 6.6.1", "values": {"formation energy": -2.669}}, {"method": "HSE06+D3", "program": "our DFT code", "values": {"formation energy": -2.678}, "vCPU_hours": 0.8, "longest_run": "Our DFT code, HSE06+D3 relaxation (12 atoms, 3×3×3 k-mesh, 4 steps): 1.9 min on 16 vCPUs (Intel Xeon)"}, {"method": "HSEsol", "program": "our DFT code", "values": {"formation energy": -2.721}, "vCPU_hours": 0.41, "longest_run": "Our DFT code, HSEsol single point with band energies (12 atoms, 32 k-points, bands at 1 k-point): 43 s on 16 vCPUs (Intel Xeon)"}, {"method": "PBE0", "program": "our DFT code", "values": {"formation energy": -2.68}, "vCPU_hours": 0.38, "longest_run": "Our DFT code, PBE0 relaxation (12 atoms, 3×3×3 k-mesh, 5 steps): 37 s on 16 vCPUs (Intel Xeon)"}, {"method": "r²SCAN0", "program": "our DFT code", "values": {"formation energy": -2.823}, "vCPU_hours": 0.43, "longest_run": "Our DFT code, r²SCAN0 relaxation (12 atoms, 3×3×3 k-mesh, 5 steps): 43 s on 16 vCPUs (Intel Xeon)"}, {"method": "r²SCANh", "program": "our DFT code", "values": {"formation energy": -2.854}, "vCPU_hours": 0.38, "longest_run": "Our DFT code, r²SCANh single point with band energies (12 atoms, 32 k-points, bands at 1 k-point): 41 s on 16 vCPUs (Intel Xeon)"}, {"method": "HSE06, corrected for spin–orbit coupling", "program": "our DFT code", "structure_from": "HSE06", "spin_orbit_shift_from": {"formation energy": "r²SCAN+SOC in our DFT code"}, "values": {"formation energy": -2.658}, "vCPU_hours": 0.27, "longest_run": "Our DFT code, HSE06+SOC single point (12 atoms, 32 k-points): 54 s on 16 vCPUs (Intel Xeon)"}], "the RPA": [{"method": "RPA", "program": "VASP 6.6.1", "structure_from": "r²SCAN", "uncertainty_of_the_calculation": {"formation energy": 0.03, "cohesive energy": 0.05}, "notes": ["The RPA's orbitals, r²SCAN's and not PBEsol's, were chosen here partly because they matched measured energies and volumes slightly better, in tests that may have included this crystal."], "values": {"formation energy": -2.79, "cohesive energy": 6.09}}], "quantum Monte Carlo and coupled clusters": [{"method": "AFQMC", "program": "Our DFT code; VASP 6.6.1", "structure_from": "r²SCAN", "uncertainty_of_the_calculation": {"cohesive energy": 0.1}, "notes": ["Our DFT code calculated the energy by auxiliary-field quantum Monte Carlo (AFQMC) for the structure that r²SCAN relaxed, in a supercell of 12 atoms at one k-point, with a basis made from PBEsol's orbitals. VASP carried it to the infinite crystal by the random-phase approximation (RPA) on Hartree–Fock orbitals."], "values": {"cohesive energy": 6.42}}, {"method": "diffusion Monte Carlo", "program": "QMCPACK 4.4.0; Quantum ESPRESSO 7.5", "structure_from": "r²SCAN", "uncertainty_of_the_calculation": {"cohesive energy": 0.1}, "notes": ["In our tests, compounds of Nb, Mo, Rh, Pd, W and Pt were bound too weakly, by up to 1.5 eV for each such atom, so the cohesive energy of CaWO₄ may be up to 0.25 eV per atom too low, beyond its error.", "Spin–orbit coupling, which is left out, lowers the free atoms by about 0.06 eV per atom, by measured or calculated levels, so the cohesive energy of CaWO₄ is too high by up to about that much, here and in a functional alike."], "values": {"cohesive energy": 6.36}}]}, "without_a_value": [{"methods": ["AM05 in VASP"], "why": "It ran, and gave no value of this that we count. Its report says: Elemental O couldn't be calculated in AM05, so there is no formation energy."}, {"methods": ["r²SCAN-L in VASP"], "why": "Our set-up doesn't run it."}, {"methods": ["OFR2 in VASP"], "why": "Our set-up doesn't run it."}]}